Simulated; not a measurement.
{"material": "amorphous C₉₂H₈ at 3.156 g/cm³", "nominal_atomic_percent": {"C": 92.0, "H": 8.0}, "how_its_cells_were_made": "Learned potentials (NEPs) cooled 6 melts of about 105 atoms (starting temperature 4000 K) at 8.8 to 560 K/ps, at the stated density. Of several coolings of each, the amorphous one of lowest energy was annealed by the learned potential PET-MAD. The amorphous ones were 5 from NEP89. VASP, in r²SCAN+rVV10 without spin, then relaxed each glass's atoms at 0 K. Springs hindered gas molecules from forming while it was hot. The density is an input. So fast a quench leaves far more dangling bonds than a real film has, and the composition may really crystallise or unmix.", "remarks": ["Some of these results are doubtful; see the notes after them."], "cells": 5, "density": {"method": "It's an input.", "g_per_cm3": 3.16}, "pressure": {"method": "The static pressure at that density, in r²SCAN+rVV10 by our DFT code.", "known_error": "It was within 1.5 GPa of VASP's in 19 films. It depends on the quench, and isn't a prediction of a deposited film's stress.", "caution": "Some of these results are doubtful; see the notes after them.", "gpa": 14.8, "notes_on_the_results": {"caution": ["At this density the quenched network is strongly compressed, so the values below aren't those of a film that is free of stress."]}}, "thermal_conductivity": {"method": "Calculated by the harmonic theory of Allen and Feldman, in r²SCAN+rVV10 without spin, by our plane-wave PAW DFT code. That relaxed each cell's atoms again at its volume, to 0.003 eV/Å, and found its force constants by perturbation theory, at 500 eV and the k-point (¼, ¼, ¼). They were interpolated to 4×4×4 wavevectors. The long-ranged forces of the Born charges are left out in every cell, where the filled and empty levels at that k-point, which may be a defect's, lie within 0.5 eV, and the levels there are smeared by 0.05 eV. A mode's diffusivity sums its couplings to the others by the heat flux, and we gave that sum's delta function a Gaussian's standard deviation of 3 to 3.2 meV, which is four spacings of the lower half of the modes. The modes have Bose–Einstein statistics, and the structure is frozen at every temperature. Anharmonicity, the long free paths of sound waves, any electrons' heat and a film's interfaces are left out.", "known_error": "It failed its check, and can read far too low. For 17 films of silicon nitride, silicon and carbon at room temperature, it gave a median 0.7 of the measured value, and 0.4 to 1.0 for eight in ten. It told them apart no better than one constant does. Hydrogenated silicon came out at a third of the measured value, and a bulk diamond-like carbon at under a tenth. Three carbon films read 0.8 to 1.5 at room temperature, and 0.4 to 0.9 at 100 K.", "numerical_tests": "In tests on ten networks' cells, more k-points moved the value at 300 K by 1% or less, and the Born charges' forces by up to 3%. Twice the atoms raised silicon's by 11%. VASP's force constants, with our own sum, agreed within about 1% in one cell.", "cautions": ["Some of these results are doubtful; see the notes after them."], "at_300_k_w_per_m_k": 2.32, "its_standard_error_over_the_cells": 0.02, "by_cell_at_300_k_w_per_m_k": {"1": 2.26, "2": 2.34, "3": 2.39, "4": 2.33, "5": 2.26}, "thermal_diffusivity_at_300_k_mm2_per_s": 1.18, "by_temperature_w_per_m_k": {"100 K": 0.449, "150 K": 0.916, "200 K": 1.42, "250 K": 1.89, "300 K": 2.32, "400 K": 2.97, "500 K": 3.42, "600 K": 3.72}, "notes_on_the_results": {"cautions": ["In every cell, halving or doubling the Gaussian changes the value at 300 K by 13 to 21%.", "In every cell, halving or doubling the Gaussian changes the value at 100 K by 44 to 57%."]}}, "minimum_thermal_conductivity": {"method": "Cahill and Pohl's formula, for comparison, with the speeds of sound from Voigt's averages of VASP's r²SCAN+rVV10 elastic constants. For those a learned potential proposed how the ions follow a strain.", "known_error": "For 17 films, the value at 300 K was a median 0.75 of the measured one, and 0.55 to 1.5 for eight in ten. It told them apart no better than one constant does.", "longitudinal_and_transverse_speeds_km_per_s": [16.1, 10.2], "at_300_k_w_per_m_k": 1.8, "at_high_temperature_w_per_m_k": 6.2}, "thermodynamics": {"method": "Our harmonic sums over the same r²SCAN+rVV10 modes of our DFT code, at constant volume.", "known_error": "They weren't checked against measurements. They leave out anharmonicity, expansion, the glass transition and the configurational entropy.", "heat_capacity_j_per_g_k": {"100 K": 0.0445, "150 K": 0.14, "200 K": 0.28, "250 K": 0.448, "300 K": 0.624, "400 K": 0.955, "500 K": 1.22, "600 K": 1.43}, "vibrational_entropy_at_300_k_j_per_k_and_mole_of_atoms": 3.16, "zero_point_energy_mev_per_atom": 188.0}, "vibrations": {"method": "Our sums over the same harmonic r²SCAN+rVV10 modes and Allen–Feldman diffusivities of our DFT code, with the cells pooled. A participation ratio is 1 where all atoms share a mode's energy equally.", "known_error": "They weren't checked against measurements. In four cells of various glasses, VASP's wavenumbers agreed within about 5 cm⁻¹ (root mean square). So small a cell describes the lowest band poorly, and overstates a localised mode's participation ratio.", "columns": ["per cent of the modes", "their mean diffusivity in mm²/s", "per cent of the conductivity at 300 K", "their mean participation ratio at Γ"], "by_wavenumber_per_cm": {"0 to 200": [0.5, 7.336, 10.9, 0.06], "200 to 400": [4.7, 2.43, 29.0, 0.4], "400 to 600": [12.1, 1.153, 26.9, 0.48], "600 to 800": [16.5, 0.928, 19.8, 0.52], "800 to 1000": [16.9, 0.702, 9.5, 0.48], "1000 to 1200": [20.0, 0.344, 3.2, 0.42], "1200 to 1400": [18.8, 0.137, 0.7, 0.29], "1400 to 1600": [6.5, 0.033, 0.0, 0.08], "1600 to 1800": [1.3, 0.006, 0.0, 0.03], "1800 to 2000": [0.2, 0.0, 0.0, 0.02], "2600 to 2800": [0.1, 0.0, 0.0, 0.01], "2800 to 3000": [0.3, 0.0, 0.0, 0.01], "3000 to 3200": [1.4, 0.0, 0.0, 0.01], "3200 to 3400": [0.9, 0.001, 0.0, 0.01], "3400 to 3600": [0.1, 0.0, 0.0, 0.01]}}, "notes_on_the_results": {"remarks": ["1 of the 6 melts ended with crystallites or stacked layers, and is left out."]}, "run_times": ["r²SCAN+rVV10 relaxation, perturbation theory and Allen–Feldman sums in our DFT code, 5 runs (103 to 110 atoms): 275 to 332 s each on 16 vCPUs (AMD EPYC)."]}